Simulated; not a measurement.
{"formula": "Ca2ZnN2", "space_group": "I4/mmm", "property": "shifts of the vibrations at Γ with pressure", "method": {"name": "harmonic modes at Γ, from force constants by perturbation theory in r²SCAN, in cells with 2% less and more volume, with the shape and atoms relaxed", "program": "The DFT code, with our own scripts for the modes and their slopes", "known_error": "In our tests on 14 insulators without moments, half of 62 measured slopes, all under 10 cm⁻¹ per GPa, were met within 0.4, and nine in ten within 1.1."}, "notes": ["A Grüneisen parameter is −d ln ν/d ln V, and a slope is that times the frequency over the bulk modulus, both at zero pressure and 0 K.", "In our tests, two codes' Grüneisen parameters differed by up to 0.15 for lines above 170 cm⁻¹, and mostly by up to 0.4 for those from 90 to 150, and none under 90 was compared. For a line near 90 cm⁻¹ that pressure softens fast, they were −5.9 and −4.4.", "Polar modes are taken at their transverse frequencies."], "structure": {"cell": {"a": 3.571, "c": 12.503}, "sites": [["Ca", "4e", 0, 0, 0.3369], ["Zn", "2a", 0, 0, 0], ["N", "4e", 0, 0, 0.1456]], "relaxed_in": "r²SCAN", "starting_structure": "a measured one from the Crystallography Open Database"}, "values": {"highest_mode_slope_cm-1_per_GPa": 5.2, "highest_mode_gruneisen_parameter": 0.66, "least_gruneisen_parameter_of_modes_from_50_cm-1": -0.31, "modes": [{"frequency_cm-1": 163, "symmetry": "Eu", "allowed_in": "infrared", "gruneisen_parameter": 1.1, "slope_cm-1_per_GPa": 2.1, "kinetic_energy_and_motion": "Zn 57%, Ca 42%"}, {"frequency_cm-1": 171, "symmetry": "Eg", "allowed_in": "Raman", "gruneisen_parameter": -0.31, "slope_cm-1_per_GPa": -0.6, "kinetic_energy_and_motion": "Ca 71%, N 29%"}, {"frequency_cm-1": 257, "symmetry": "Eg", "allowed_in": "Raman", "gruneisen_parameter": 3.2, "slope_cm-1_per_GPa": 9.5, "kinetic_energy_and_motion": "N 71%, Ca 29%; turns ZnN₂ groups"}, {"frequency_cm-1": 261, "symmetry": "A1g", "allowed_in": "Raman", "gruneisen_parameter": 0.94, "slope_cm-1_per_GPa": 2.8, "kinetic_energy_and_motion": "Ca 100%"}, {"frequency_cm-1": 264, "symmetry": "A2u", "allowed_in": "infrared", "gruneisen_parameter": 0.65, "slope_cm-1_per_GPa": 2.0, "kinetic_energy_and_motion": "Ca 54%, Zn 36%"}, {"frequency_cm-1": 293, "symmetry": "Eu", "allowed_in": "infrared", "gruneisen_parameter": 2.08, "slope_cm-1_per_GPa": 7.0, "kinetic_energy_and_motion": "N 84%; bends ZnN₂ groups"}, {"frequency_cm-1": 671, "symmetry": "A2u", "allowed_in": "infrared", "gruneisen_parameter": 0.75, "slope_cm-1_per_GPa": 5.8, "kinetic_energy_and_motion": "N 73%, Zn 27%; stretches Zn–N antisymmetrically"}, {"frequency_cm-1": 690, "symmetry": "A1g", "allowed_in": "Raman", "gruneisen_parameter": 0.66, "slope_cm-1_per_GPa": 5.2, "kinetic_energy_and_motion": "N 100%; stretches Zn–N symmetrically"}], "bulk_modulus_GPa": 87, "percent_change_of_axes_for_1_percent_of_volume": {"a": 0.39, "c": 0.21}}, "ground_state": {"method": "r²SCAN", "program": "dft", "energy_above_hull_meV_per_atom": 0, "magnetic_order": "none"}, "notes_on_the_results": {"notes": ["A separate calculation of its harmonic spectrum, by frozen waves, found no imaginary mode at its own wavevectors.", "The remaining notes are on the crystal's structure and ground state.", "At its size, the gap in r²SCAN is typically 20 to 40% too narrow, by our tests, and can be under half the real one."]}, "run_times": {"this_property": ["r²SCAN relaxation in a fixed cell, 5 runs (5 atoms, 512 k-points): from 10 s (4 steps) to 11 s (2 steps) on 4 vCPUs (AMD EPYC), summing to 51 s.", "r²SCAN DFPT Γ-point phonons with their ground state, 3 runs (5 atoms, 288 k-points): 9 to 13 s each on 16 vCPUs (AMD EPYC), summing to 33 s.", "Together these used 12 vCPU-minutes."]}}